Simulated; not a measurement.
{"formula": "CaLa4P5", "space_group": "Immm", "property": "orbital make-up of the electronic states", "method": {"name": "r²SCAN+rVV10, with Löwdin's projections of the states", "program": "our DFT code", "known_error": "In our tests on 61 crystals, our DFT code and VASP agreed within 0.05 eV on a centre and 1 point on a share nine times in ten, but another choice of orbitals often changes a share by 10 to 60% of itself, and typically moves a centre by 0.1 eV, or by 0.3 for an early metal's d and 0.7 for a metal's p."}, "notes": ["Our DFT code projects the states on free atoms' orbitals, made orthogonal by Löwdin's method, and our own script averages over energy, so counts and shares are approximate.", "A shell's centre is the mean energy of the middle 80% of its filled states, over all its element's atoms, and its marks are the means around their 10% and 90% points. Its count includes its share of the bonds, so a formally empty shell has one too.", "Energies are from the Fermi level, and states are counted down to −12 eV, or −17 for La 5d and P 3p. A shell may have gaps between its marks, so its centre is a mean and needn't be a level. Weight in a distant band can pull a mark far out, and the centre too.", "Densities of states are of both spins, and are converged to about 5%, except beside narrow peaks and in dips. Those at the Fermi level are averaged over about 0.1 eV, so beside a steep edge they take in its tail.", "The rest of the states lies in shells that aren't named, such as most elements' outer s, or in no orbital, as between the atoms. Most metals' empty p shells aren't projected on, so their neighbours' counts and shares take in part of that weight.", "The empty d shell of Ca is projected on for the shares, and not for the counts.", "The d shells of Ca and La are wide enough to take in part of the neighbours' states, so their weight in the filled states and at the Fermi level can be too high.", "The f shell of La is empty in the free atom, so its count is mixed in from other states, and its weight in the filled states and at the Fermi level depends much on the projection."], "structure": {"cell": {"a": 4.266, "b": 6.005, "c": 21.256}, "sites": [["Ca", "2a", 0, 0, 0], ["La", "4i", 0, 0, 0.1982], ["La", "4i", 0, 0, 0.4024], ["P", "2d", 0.5, 0, 0.5], ["P", "4j", 0.5, 0, 0.1014], ["P", "4j", 0.5, 0, 0.3008]], "relaxed_in": "r²SCAN+rVV10", "starting_structure": "a calculated one from the Alexandria database"}, "values": {"filled_shells": {"La 5d": {"electrons_per_atom": 2.0, "centre_eV": null, "lower_mark_eV": null, "upper_mark_eV": -0.5}, "La 4f": {"electrons_per_atom": 0.2, "centre_eV": -0.76, "lower_mark_eV": -4.2, "upper_mark_eV": -0.1}, "P 3p": {"electrons_per_atom": 4.0, "centre_eV": -1.07, "lower_mark_eV": -2.4, "upper_mark_eV": -0.3}}, "states_at_the_fermi_level_per_eV_per_atom": 0.67, "mean_states_per_eV_per_atom_in_ranges_from_the_fermi_level": {"−1.5 to 0 eV": 1.42, "−0.3 to 0 eV": 0.96, "0 to 0.3 eV": 0.31, "0 to 1.5 eV": 0.12}, "shares_at_the_fermi_level_percent": {"P 3p": 75, "La 5d": 10, "La 4f": 8, "Ca 3d": 3, "the rest": 3}, "states_at_the_fermi_level_per_eV_per_atom_of_its_element": {"Ca 3d": 0.2, "La 5d": 0.17, "La 4f": 0.13, "P 3p": 1.0}}, "ground_state": {"method": "r²SCAN+rVV10", "program": "our DFT code", "energy_above_hull_meV_per_atom": 84, "magnetic_order": "none"}, "notes_on_the_results": {"notes": ["Part of La 5d lies far down, among the s bands, which pull its lower mark down to −8.4 eV, and can pull its centre too, which comes out at −1.96 eV, so neither is given as a value.", "Within 1.5 eV of the Fermi level the density of states, per eV and atom and averaged over about 0.1 eV, is highest (1.86) at −1.10 eV. It stays above half of that from −1.48 to −0.12 eV. Unaveraged, it is under 0.002, as in a gap or a very light band, from about +0.44 to +0.74 eV."]}, "run_times": {"this_property": ["Our DFT code, r²SCAN+rVV10 single point with density of states, 2 runs (10 atoms, 9×9×9 k-mesh, 16×16×16 k-mesh for the density of states): 43 to 68 s each on 16 vCPUs (AMD EPYC).", "Of these, the runs added for the analysis of the shells (methods run: r²SCAN+rVV10) used 18 vCPU-minutes.", "Of these, the runs added for the analysis of the Fermi level (methods run: r²SCAN+rVV10) used 11 vCPU-minutes.", "A calculation may also rest on runs that weren't added for it."]}}